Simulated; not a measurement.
{"film": "amorphous In–Zn oxide (In:Zn = 1:1)", "defect": "one H in an oxygen vacancy", "method": "Plane-wave PAW DFT in VASP 6.6.1, with the potentials In_d, Ga_d_GW, Zn, O and H, at 450 eV, in a periodic amorphous cell of about 72 metal atoms, made self-consistent at the one k-point (¼, ¼, ¼). Each run begins with a rough one in PBEsol, which in a charged cell gives a BRMIX warning, as it starts from neutral atoms. Every run is a single point at a structure that r²SCAN relaxed in our DFT code, in a cell that a learned potential had quenched. A defect's structure is a minimum from a search about one site. It needn't be the lowest there, nor its charge the stable one. The cell has one defect for about 100 O, and a uniform background cancels any charge. Its O are matched to the perfect film's by the least movement, which also names any vacant site, and a distance from the defect is from the nearest of that site and its H. r²SCAN and LAK are meta-GGAs, and HSE06 is a screened hybrid. A hyperfine coupling, as ESR or ENDOR sees it, is between the cell's one unpaired electron and a nucleus, with the atoms at rest, scalar relativity and no spin–orbit coupling. It has an isotropic (Fermi contact) part and a dipolar one, and its principal values include both. The core's polarisation is included for O, and left out for the metals. The nuclear g-factors are 5.586 for ¹H, −0.758 for ¹⁷O, 1.231 for ¹¹⁵In, 1.344 for ⁶⁹Ga and 0.350 for ⁶⁷Zn, from PySCF's table. An atom's spin is that within its own sphere, so the atoms' spins add up to less than one, and H's small sphere holds only about 37% of a neutral H atom's. The spread is the share of the atoms over which the spin lies, by the participation ratio of their spins' sizes. The pattern's standard deviation is that in field of all the ESR lines together, resolved splittings included, from the couplings of all the cell's In, Ga and H, taken as those isotopes, over all directions, at a g of 2 and in a much greater field. It isn't one line's width, and where one nucleus gives most of it, ESR may see separate lines. In, Ga and Zn count as bonded to O within 2.65, 2.35 and 2.5 Å, and to H within 2.45, 2.2 and 2.25, and H to O within 1.3.", "film's_making": "The film is modelled by 7 cubic, periodic and stoichiometric cells of 162 atoms, with no surface and no hydrogen of their own. A learned potential cooled each from a melt, at 10 K/ps from 1,900 to 700 K, at no pressure. 5 more of this film's cells were dropped for beginning to crystallise. r²SCAN relaxed the cells to zero pressure, though a cube keeps a shear stress of about 1 GPa, and aged them: it put a vacancy (neutral, and +2) or a proton at each O, or a hydride beside each metal atom, relaxed, undid that and relaxed again, and kept any form that was over 0.04 eV lower with no O–O or metal–metal bond. A wider search can still find lower ones. A sputtered or ALD film isn't made so, and its structure may differ.", "known_errors": "Such a form is almost never the stable one, and many sites have none. Of about 2,100, 99% lay over the mean of the two neighbouring charges in HSE06, and a neutral H atom by 1.7 to 3.2 eV. In eight small radicals in r²SCAN, each element's largest principal values were on average within 3% of those of PySCF with all electrons. In another, whose spin lies in a p orbital of O, r²SCAN's isotropic part there was 50% too large, and HSE06's 4%. At a Zn with spin in its d shell, the core's term that is left out can exceed the isotropic coupling. In six defects' cells in r²SCAN, four k-points moved the largest isotropic coupling by at most 3%, though in three the gap closed, so a larger cell, which wasn't tried, might not hold the electron so. LAK's and HSE06's values are at r²SCAN's structure, and would differ at their own. No second code has repeated a film.", "lab_check": "Against the largest principal values at ten nuclei, of interstitial Zn in ZnSe, H in CaF₂, muonium in MgO and the radicals ZnH, GaO and InO, HSE06's median miss was 5%, with eight within 30%, which passes our bars of 15% and three quarters. r²SCAN's was 5%, and LAK's 6%. But the only Ga and In among them, in GaO and InO, were 46 and 68% too small in HSE06, 30 and 44% in r²SCAN, and 10 and 12% in LAK. We found no measured coupling of a vacancy, or in a film.", "series": "Hyperfine couplings: single H atoms in oxygen vacancies in amorphous In–Zn oxide (In:Zn = 1:1)", "cell": {"name": "cell 6, site 82", "atoms_with_no_defect": "In36 Zn36 O90", "side_Å": 12.78, "film's_density_g/cm³": 6.32}, "charge": "0", "hydrogen_is": "H on metal", "metals_about_the_vacant_site_in_the_perfect_film": "In3", "atoms_within_4_Å_of_the_defect_or_described_below,_by_their_numbers_in_this_cell,_xyz_in_Å": "the vacant site: 0.13 -0.42 -0.27; H 161: 0.00 0.00 0.00; In 1: -0.79 1.04 -1.29; In 33: 0.07 -0.74 1.99; O 100: -0.36 -2.09 -1.92; Zn 50: 0.27 -3.19 -0.32; O 145: 1.07 -2.49 1.34; In 28: 1.37 -1.21 -2.64; O 82: -0.31 1.29 2.49; O 157: 2.68 -1.89 -0.96; O 142: -2.83 0.31 -1.13; Zn 51: -3.01 -0.45 0.66; O 149: -1.91 -1.51 1.96; O 143: -1.50 2.74 -0.12; O 160: 0.86 2.40 -1.81; O 92: 2.22 -0.09 2.26; Zn 67: 2.86 -1.58 0.98; Zn 71: -1.87 2.19 1.81; O 112: 2.16 2.69 0.49; In 15: 1.74 2.03 2.52; In 2: 2.83 1.84 -1.68; O 122: -1.24 1.54 -3.27; In 4: 0.54 3.91 -0.03; Zn 65: -0.09 0.71 -4.61; In 24: 4.55 -1.04 -1.74; O 144: 3.13 0.07 -3.11", "about_this_form": ["In r²SCAN this form's highest filled level lies over the conduction edge or within 0.3 eV of it, so in a larger cell the band may take its electrons."], "electrons": "one more than O²⁻, OH⁻, H⁻ and H₂ need", "spin's_spread": {"r²SCAN": 0.055, "LAK": 0.05, "HSE06": 0.044}, "atom_with_the_most_spin_in_its_sphere": {"r²SCAN": "In 28", "LAK": "In 28", "HSE06": "In 28"}, "nuclei,_which_are_any_H_and_the_atoms_with_the_most_spin_or_contact_density": [{"nucleus": "¹H of atom 161", "neighbours_(and_how_many_O_each_metal_has)": "In at 1.83 Å (4 O), In at 2.13 Å (5 O); nearest O at 2.83 and 2.86 Å", "spin_in_s,_p_and_d": {"r²SCAN": "0.009 0.000 0.000", "LAK": "0.008 0.000 0.000", "HSE06": "0.008 0.000 0.000"}, "isotropic_coupling_MHz": {"r²SCAN": 34.6, "LAK": 32.4, "HSE06": 30.5}, "principal_values_MHz": {"r²SCAN": [33.1, 33.6, 37.1], "LAK": [30.7, 31.2, 35.1], "HSE06": [28.8, 29.3, 33.5]}}, {"nucleus": "¹¹⁵In of atom 28", "neighbours": "O at 2.07, 2.15, 2.22 and 2.23 Å; nearest metal Zn at 3.12 Å", "from_the_defect_Å": 2.8, "in_the_perfect_film": "O at 2.08, 2.12, 2.14, 2.15 and 2.18 Å; nearest metal In at 3.10 Å", "moved_from_there_Å": 0.87, "spin_in_s,_p_and_d": {"r²SCAN": "0.092 0.056 0.012", "LAK": "0.101 0.065 0.008", "HSE06": "0.113 0.057 0.014"}, "isotropic_coupling_MHz": {"r²SCAN": 2890, "LAK": 3048, "HSE06": 3218}, "principal_values_MHz": {"r²SCAN": [2829, 2836, 3007], "LAK": [2975, 2986, 3183], "HSE06": [3146, 3158, 3349]}}, {"nucleus": "¹⁷O of atom 100", "neighbours_(and_how_many_O_each_metal_has)": "Zn at 2.04 Å (4 O), In at 2.07 Å (4 O), In at 2.19 Å (5 O)", "from_the_defect_Å": 2.4, "in_the_perfect_film": "Zn at 2.02 Å (4 O), In at 2.12 Å (5 O), In at 2.15 Å (5 O), In at 2.24 Å (6 O)", "moved_from_there_Å": 1.78, "spin_in_s,_p_and_d": {"r²SCAN": "0.008 0.102 0.000", "LAK": "0.008 0.107 0.000", "HSE06": "0.009 0.108 0.000"}, "isotropic_coupling_MHz": {"r²SCAN": -69, "LAK": -73, "HSE06": -73}, "principal_values_MHz": {"r²SCAN": [-49, -50, -108], "LAK": [-54, -55, -111], "HSE06": [-51, -52, -115]}}, {"nucleus": "¹⁷O of atom 144", "neighbours_(and_how_many_O_each_metal_has)": "Zn at 1.97 Å (4 O), In at 2.22 Å (4 O), In at 2.26 Å (5 O), In at 2.30 Å (5 O)", "from_the_defect_Å": 4.16, "in_the_perfect_film": "In at 2.13 Å (4 O), In at 2.15 Å (5 O), In at 2.17 Å (5 O), In at 2.40 Å (5 O)", "moved_from_there_Å": 0.67, "spin_in_s,_p_and_d": {"r²SCAN": "0.011 0.063 0.000", "LAK": "0.011 0.070 0.000", "HSE06": "0.012 0.064 0.000"}, "isotropic_coupling_MHz": {"r²SCAN": -100, "LAK": -102, "HSE06": -110}, "principal_values_MHz": {"r²SCAN": [-88, -89, -124], "LAK": [-90, -90, -126], "HSE06": [-97, -97, -135]}}, {"nucleus": "⁶⁷Zn of atom 65", "neighbours": "O at 1.88, 1.90 and 1.95 Å; nearest metal In at 3.02 Å", "from_the_defect_Å": 4.5, "in_the_perfect_film": "O at 1.92, 1.92, 2.02 and 2.04 Å; nearest metal In at 3.03 Å", "moved_from_there_Å": 0.19, "spin_in_s,_p_and_d": {"r²SCAN": "0.008 0.020 0.014", "LAK": "0.007 0.021 0.016", "HSE06": "0.010 0.021 0.012"}, "isotropic_coupling_MHz": {"r²SCAN": 35.3, "LAK": 27.8, "HSE06": 39.8}, "principal_values_MHz": {"r²SCAN": [28.6, 31.8, 45.6], "LAK": [20.1, 23.5, 39.7], "HSE06": [33.3, 36.0, 50.2]}}, {"nucleus": "¹¹⁵In of atom 24", "neighbours": "O at 2.09, 2.09, 2.11, 2.20 and 2.26 Å; nearest metal Zn at 3.21 Å", "from_the_defect_Å": 4.7, "in_the_perfect_film": "O at 2.07, 2.08, 2.15, 2.21 and 2.40 Å; nearest metal In at 3.21 Å", "moved_from_there_Å": 0.13, "spin_in_s,_p_and_d": {"r²SCAN": "0.003 0.001 0.001", "LAK": "0.002 0.001 0.001", "HSE06": "0.003 0.001 0.001"}, "isotropic_coupling_MHz": {"r²SCAN": 86.7, "LAK": 62.1, "HSE06": 71.4}, "principal_values_MHz": {"r²SCAN": [84.7, 84.8, 90.4], "LAK": [60.1, 60.2, 65.9], "HSE06": [69.4, 69.7, 75.2]}}, {"nucleus": "¹¹⁵In of atom 1", "neighbours": "O at 2.10, 2.17, 2.18 and 2.20 Å; H at 1.83 Å; nearest metal In at 3.25 Å", "from_the_defect_Å": 1.83, "in_the_perfect_film": "O at 2.12, 2.12, 2.20, 2.22, 2.24 and 2.30 Å; nearest metal Zn at 3.08 Å", "moved_from_there_Å": 0.41, "spin_in_s,_p_and_d": {"r²SCAN": "-0.002 0.000 0.003", "LAK": "-0.003 -0.002 0.004", "HSE06": "-0.002 0.000 0.003"}, "isotropic_coupling_MHz": {"r²SCAN": -52.2, "LAK": -76.7, "HSE06": -49.8}, "principal_values_MHz": {"r²SCAN": [-46.0, -54.6, -56.1], "LAK": [-69.6, -79.4, -81.2], "HSE06": [-41.4, -53.3, -54.6]}}], "ESR_pattern's_standard_deviation_mT": {"whole": {"r²SCAN": 297.1, "LAK": 313.1, "HSE06": 330.5}, "without_the_nucleus_that_adds_most": {"r²SCAN": 16.0, "LAK": 12.6, "HSE06": 12.4}}, "run_times": ["r²SCAN single point with spin, and hyperfine couplings, in VASP (162 atoms): 1,729 s on 16 vCPUs (Intel Xeon).", "LAK single point with spin, and hyperfine couplings, in VASP (162 atoms): 1,651 s on 16 vCPUs (Intel Xeon).", "HSE06 single point with spin, and hyperfine couplings, in VASP (162 atoms): 2,837 s on 32 vCPUs (Intel Xeon)."]}